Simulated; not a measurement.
{"formula": "In3SbTe2", "space_group": "P-3m1", "property": "orbital make-up of the electronic states", "method": {"name": "r²SCAN+rVV10, with Löwdin's projections of the states", "program": "our DFT code", "known_error": "In our tests on 61 crystals, our DFT code and VASP agreed within 0.05 eV on a centre and 1 point on a share nine times in ten, but another choice of orbitals often changes a share by 10 to 60% of itself, and typically moves a centre by 0.1 eV, or by 0.3 for an early metal's d and 0.7 for a metal's p."}, "notes": ["Our DFT code projects the states on free atoms' orbitals, made orthogonal by Löwdin's method, and our own script averages over energy, so counts and shares are approximate.", "A shell's centre is the mean energy of the middle 80% of its filled states, over all its element's atoms, and its marks are the means around their 10% and 90% points. Its count includes its share of the bonds, so a formally empty shell has one too.", "Energies are from the Fermi level, and states are counted down to −17 eV. A shell may have gaps between its marks, so its centre is a mean and needn't be a level. Weight in a distant band can pull a mark far out, and the centre too.", "Densities of states are of both spins, and are converged to about 5%, except beside narrow peaks and in dips. Those at the Fermi level are averaged over about 0.1 eV, so beside a steep edge they take in its tail.", "The rest of the states lies in shells that aren't named, such as most elements' outer s, or in no orbital, as between the atoms.", "These states are calculated without spin–orbit coupling, which would split In 5p, Sb 5p and Te 5p."], "caution": "The crystal's structure or ground state is in some doubt; see the notes after the results.", "values": {"filled_shells": {"In 5s": {"electrons_per_atom": 1.4, "centre_eV": -5.03, "lower_mark_eV": -8.9, "upper_mark_eV": -1.0}, "In 5p": {"electrons_per_atom": 1.6, "centre_eV": null, "lower_mark_eV": null, "upper_mark_eV": -1.1}, "Sb 5s": {"electrons_per_atom": 1.5, "centre_eV": -9.17, "lower_mark_eV": -10.8, "upper_mark_eV": -4.2}, "Sb 5p": {"electrons_per_atom": 3.5, "centre_eV": -2.79, "lower_mark_eV": -6.2, "upper_mark_eV": -0.7}, "Te 5s": {"electrons_per_atom": 1.7, "centre_eV": -11.57, "lower_mark_eV": -12.5, "upper_mark_eV": -7.4}, "Te 5p": {"electrons_per_atom": 4.2, "centre_eV": -3.21, "lower_mark_eV": -6.1, "upper_mark_eV": -1.3}}, "states_at_the_fermi_level_per_eV_per_atom": 0.25, "mean_states_per_eV_per_atom_in_ranges_from_the_fermi_level": {"−1.5 to 0 eV": 0.39, "−0.3 to 0 eV": 0.24, "0 to 0.3 eV": 0.3, "0 to 1.5 eV": 0.38}, "shares_at_the_fermi_level_percent": {"In 5s": 33, "In 5p": 27, "Te 5p": 21, "Sb 5p": 14, "Te 5s": 3, "Sb 5s": 1, "the rest": 3}, "states_at_the_fermi_level_per_eV_per_atom_of_its_element": {"In 5s": 0.16, "In 5p": 0.13, "Sb 5s": 0.015, "Sb 5p": 0.21, "Te 5s": 0.019, "Te 5p": 0.16}}, "structure": {"cell": {"a": 4.343, "c": 10.575}, "sites": [["In", "1a", 0, 0, 0], ["In", "2d", "1/3", "2/3", 0.3453], ["Sb", "1b", 0, 0, 0.5], ["Te", "2d", "1/3", "2/3", 0.8313]], "relaxed_in": "r²SCAN+rVV10", "starting_structure": "a calculated one from the Alexandria database"}, "ground_state": {"method": "r²SCAN+rVV10", "program": "our DFT code", "energy_above_hull_meV_per_atom": 53, "magnetic_order": "none"}, "notes_on_the_results": {"notes": ["Part of In 5p lies far down, among the s bands, which pull its lower mark down to −11.6 eV, and can pull its centre too, which comes out at −4.66 eV, so neither is given as a value.", "Within 1.5 eV of the Fermi level the density of states, per eV and atom and averaged over about 0.1 eV, is highest (0.61) at the lower end of that range. Within 1.5 eV of the Fermi level it is lowest (0.24) at −0.15 eV.", "The remaining notes are on the crystal's structure and ground state.", "Another structure of this formula, one from the Materials Project in space group Immm, lies 9 meV per atom below the crystal."]}, "run_times": {"this_property": ["Our DFT code, r²SCAN+rVV10 single point with density of states (6 atoms, 400 k-points, 2,268-point k-mesh for the density of states): 16 s on 16 vCPUs (AMD EPYC)."]}}